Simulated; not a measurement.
{"formula": "Mg2NbRh4In", "space_group": "P4/mmm", "property": "relaxed structure and formation energy", "method": {"name": "r²SCAN", "program": "dft", "known_error": "On alloys and other crystals with few anions or none in our tests, it missed measured formation enthalpies by 0.05 eV per atom and volumes by 1.5% on average. Its competing phases and elements may have used one too. Put on one zero, their energies agreed within 0.13 meV per atom in nine of ten, but about one magnetic run in fifty ended in another state."}, "notes": ["A learned potential took the relaxation's first steps, and DFT finished it. No distortion of lower symmetry was looked for, except any that an order of spins or orbitals brings, so the crystal may be unstable against one.", "The hull is built from a list of measured and predicted phases of these elements, in the same method. Most of those were relaxed by a learned potential and then loosely by DFT, which in a few left the potential's cell as it was.", "In our tests the cohesive energies of 22 transition metals missed by 0.4 eV per atom on average, and a compound carries its elements' errors in proportion.", "The states at the Fermi level are averaged over about 0.1 eV.", "A label such as Mg1 counts that element's sites, in the structure's order.", "Our list of phases has no other structure of this formula, so none was compared."], "values": {"formation_energy_eV_per_atom": -0.627, "energy_above_hull_meV_per_atom": 0, "cohesive_energy_eV_per_atom": 4.88, "band_gap_eV": 0.0, "states_at_fermi_level_per_eV_per_atom": 0.25, "unenhanced_sommerfeld_coefficient_mJ_per_K2_per_mol_of_atoms": 0.59, "density_g_per_cm3": 9.0, "volume_Å3_per_atom": 15.4, "magnetic_order": "none", "dimensions_of_bonding": 3, "is_polar": false, "nearest_neighbours_Å": {"Mg–Rh": 2.68, "Nb–Rh": 2.68, "Rh–In": 2.75}, "neighbours": {"Mg1": "8 Rh at 2.75 Å and 4 In at 3.10 Å", "Mg2": "8 Rh at 2.68 Å and 4 Nb at 3.10 Å", "Nb": "8 Rh at 2.68 Å and 4 Mg at 3.10 Å", "Rh": "4 Mg (2 at 2.68 and 2 at 2.75 Å), 2 Nb at 2.68 Å, 2 In at 2.75 Å and 5 Rh (1 at 3.09 and 4 at 3.10 Å)", "In": "8 Rh at 2.75 Å and 4 Mg at 3.10 Å"}, "lowest_mixture_of_other_formulas": [{"formula": "Mg2NbRh3", "space_group": "P-3m1", "share_of_atoms": 0.6, "formation_energy_eV_per_atom": -0.604, "structure_is_by_analogy": true}, {"formula": "MgRh3In2", "space_group": "P-3m1", "share_of_atoms": 0.3, "formation_energy_eV_per_atom": -0.603, "structure_is_by_analogy": true}, {"formula": "Rh2NbIn", "space_group": "I4/mmm", "share_of_atoms": 0.1, "formation_energy_eV_per_atom": -0.525, "structure_is_from": "OQMD"}], "energy_above_that_mixture_meV_per_atom": -31}, "structure": {"cell": {"a": 4.378, "c": 6.426}, "sites": [["Mg", "1a", 0, 0, 0], ["Mg", "1d", 0.5, 0.5, 0.5], ["Nb", "1b", 0, 0, 0.5], ["Rh", "4i", 0, 0.5, 0.2593], ["In", "1c", 0.5, 0.5, 0]], "relaxed_in": "r²SCAN", "before_relaxation": {"source": "a guess, made by putting other elements into another crystal's structure, and relaxing or resizing it with learned potentials", "space_group": "P4/mmm", "cell": {"a": 4.435, "c": 6.312}, "sites": [["Mg", "1a", 0, 0, 0], ["Mg", "1d", 0.5, 0.5, 0.5], ["Nb", "1b", 0, 0, 0.5], ["Rh", "4i", 0, 0.5, 0.2623], ["In", "1c", 0.5, 0.5, 0]]}}, "notes_on_the_results": {"notes": ["The formation energy is relative to hcp Mg, bcc Nb, fcc Rh and tetragonal In.", "The relaxed crystal is itself among the listed phases, one built by analogy with a form of Mg₂Rh₄InSn.", "No lower state came from starting with parallel spins.", "Its electrons could fill whole bands, but these overlap the next by at least 0.80 eV."]}, "run_times": {"relaxation_and_ground_state": ["The learned potential PET-MAD, first guess at the structure, which DFT may not use (8 atoms): 13 s on 4 vCPUs (AMD EPYC).", "r²SCAN single point, 5 runs (8 atoms): from 9 s (256 k-points, light settings) to 15 s (256 k-points, spin-polarised, light settings) on 4 vCPUs (AMD EPYC), summing to 59 s.", "r²SCAN relaxation (8 atoms, 294 k-points, 5 steps): 16 s on 4 vCPUs (AMD EPYC).", "r²SCAN relaxation (8 atoms, 720 k-points, 4 steps): 12 s on 16 vCPUs (AMD EPYC).", "r²SCAN single point with band energies (8 atoms, 384 k-points, bands at 179 k-points): 14 s on 4 vCPUs (AMD EPYC).", "Together these used 10 vCPU-minutes."]}}